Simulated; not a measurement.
{"formula": "La3Cu4Si4", "space_group": "Immm", "property": "plasma frequency and Fermi velocity", "method": {"name": "r²SCAN", "program": "The DFT code and BoltzTraP2 26.3.1", "known_error": "In our tests on 28 metals, its plasma frequencies missed the measured ones by 13% in the median and were mostly too high, most of all in the magnets Fe and FeSn, at 1.7 and 2.6 times the measured."}, "notes": ["BoltzTraP2 interpolated the bands from 1208 irreducible k-points. The sums over the Fermi surface are at 300 K, without spin–orbit coupling. The plasma frequency is Drude's, unscreened. All electrons are taken to have one mean free path λ, which isn't calculated. Correlations that make electrons heavier are left out."], "caution": "The crystal's structure or ground state is in some doubt; see the notes after the results.", "values": {"plasma_frequency_eV": 3.2, "rms_fermi_velocity_1e5_m_per_s": 4.45, "resistivity_times_mean_free_path_1e-16_ohm_m2": 22.9, "lowest_plasma_frequency_eV": 2.31, "highest_plasma_frequency_eV": 3.69, "resistivity_times_mean_free_path_along_best_axis_1e-16_ohm_m2": 18.2, "resistivity_times_mean_free_path_along_worst_axis_1e-16_ohm_m2": 46.5}, "structure": {"cell": {"a": 4.189, "b": 4.272, "c": 23.859}, "sites": [["La", "2a", 0, 0, 0], ["La", "4j", 0.5, 0, 0.1527], ["Cu", "4i", 0, 0, 0.2498], ["Cu", "4j", 0.5, 0, 0.4025], ["Si", "4i", 0, 0, 0.4492], ["Si", "4j", 0.5, 0, 0.3025]], "relaxed_in": "r²SCAN", "starting_structure": "a calculated one from the Alexandria database"}, "ground_state": {"method": "r²SCAN", "program": "dft", "energy_above_hull_meV_per_atom": 0, "magnetic_order": "none"}, "notes_on_the_results": {"notes": ["The plasma frequency is 3.69 eV along a, 3.43 along b and 2.31 along c, with a root mean square of 3.20. On their own k-mesh, these sums have 0.38 states per eV and atom at the Fermi level.", "The resistivity times λ is 18.2 × 10⁻¹⁶ Ω m² along a, 18.4 along b and 46.5 along c, with a harmonic mean of 22.9.", "The remaining notes are on the crystal's structure and ground state.", "Learned potentials relaxed some other structures of this formula and put them higher, and DFT didn't calculate them, so one may still be lower."]}, "run_times": {"this_property": ["r²SCAN single point with band energies, 7 runs (11 atoms, 200 k-points): from 11 s (bands at 82 k-points) to 43 s (bands at 1,208 k-points) on 16 vCPUs (AMD EPYC), summing to 2.4 min.", "BoltzTraP2, band interpolation and Boltzmann transport, 4 runs (11 atoms, 6 bands): from 3 s (186 irreducible k-points) to 9 s (1,208 irreducible k-points) on 4 vCPUs (Intel Xeon), summing to 25 s.", "Together these used 40 vCPU-minutes."]}}